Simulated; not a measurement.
{"subject": "GaP with Si on 1.56% of the P sites (3.9×10²⁰ cm⁻³)", "series": ["Dopants on 1.56% of the P sites of GaP (3.9×10²⁰ cm⁻³)", "Si on P in GaP"], "host": {"name": "GaP", "space_group": "F-43m", "conventional_vectors_ang": {"a": [5.452, 0.0, 0.0], "b": [0.0, 5.452, 0.0], "c": [0.0, 0.0, 5.452]}, "about": "Its lattice was relaxed beforehand in our DFT code, with r²SCAN.", "conduction_edge_at": "0.86 of the way from Γ to X", "valence_edge_at": "Γ"}, "cell": {"about": "One neutral dopant in a periodic cell with the undoped lattice, so the dopants form an ordered array, all of them substitutional, with no pairs, clusters or compensating defects. It doesn't show whether so much can be dissolved, or how much of it would be active in a real sample. In particular, one neutral dopant can't form a negative DX centre by taking another's electron.", "formula": "Ga64P63Si", "nearest_dopants_apart_ang": 15.4, "vectors_ang": [[0.0, 10.904, 10.904], [10.904, 0.0, 10.904], [10.904, 10.904, 0.0]]}, "structure": {"method": "r²SCAN in VASP 6.6.1 (our patched build), on a k-mesh of 3×3×3, through Γ, with our own optimiser. PBEsol first relaxed 6 starts with no symmetry in a cell of 64 atoms: the dopant on its site, with its neighbours moved out or in, with a bond broken in either of two ways, and shaken. r²SCAN then relaxed the lowest few there, each with the symmetry that it nearly had, and the best once more with no symmetry and a bond stretched. The lowest, and up to three others that might be lower at this concentration, were then relaxed in this cell. A form with less symmetry is taken only if it's lower by about 0.03 eV. In r²SCAN, a dopant whose valence differs from the replaced atom's began with a moment, and unless one is given lost it, or was lower without it. A hybrid's own relaxation, which wasn't run, might trap a carrier that this leaves free.", "site": "P site, beside 4 Ga", "point_group": "-43m", "keeps_the_site's_symmetry": true, "dopant's_move_ang": 0.0, "bonds_ang": ["Ga 2.357", "Ga 2.357", "Ga 2.357", "Ga 2.357"], "the_replaced_atom's_bonds_ang": ["Ga 2.361", "Ga 2.361", "Ga 2.361", "Ga 2.361"], "atoms_near_the_dopant_ang": ["Si 0.000 0.000 0.000", "Ga 1.361 1.361 -1.361", "Ga -1.361 -1.361 -1.361", "Ga 1.361 -1.361 1.361", "Ga -1.361 1.361 1.361", "P 2.734 2.734 -0.008", "P -2.734 -2.734 -0.008", "P 2.734 -0.008 2.734", "P 0.008 -2.734 2.734", "P -2.734 -0.008 -2.734", "P 0.008 2.734 -2.734", "P -0.008 2.734 2.734", "P -2.734 0.008 2.734", "P -2.734 2.734 0.008", "P -0.008 -2.734 -2.734", "P 2.734 0.008 -2.734", "P 2.734 -2.734 0.008"]}, "lattice_strain": {"method": "r²SCAN in VASP 6.6.1 (our patched build): the doped cell's stress, less the undoped cell's and corrected for the plane waves' cutoff and the forces left on its atoms, over the host's stiffness. This is the strain that would free the cell, to first order, averaged over the dopant's orientations. It includes the free carriers' own effect. The bands below are at the undoped lattice, and the gap's further change is the undoped host's under this strain, in r²SCAN.", "known_error": "Against measured lattices, for 17 dopants in Si, Ge, diamond, GaAs, GaSb and two oxides, the median error in the strain over the dopants' density was 0.25 Å³, or 9%, with every sign right, which passed our check. In those oxides, Nb's in SrTiO₃ was 1% too large, and Sn's in In₂O₃ 37% too small. It has no layered host.", "mean_linear_strain_percent": 0.046, "linear_strain_over_the_dopants'_density_ang3": 1.19, "gap's_further_change_eV": 0.002}, "bands": {"method": "Each method is a self-consistent run in VASP 6.6.1 (our patched build) on the structure above, with a Gaussian smearing of 0.08 eV and no spin–orbit coupling. Our own script unfolds its orbitals by projecting them on the host's Bloch states. A doped cell's band edge is where most of the weight of the host's edge state has gone, so the dopant's own states may lie in the gap beyond it. Where the dopant splits degenerate states, an edge or valley is the mean of those that fold onto one k-point of the cell. Changes are from the same cell with no dopant, and an edge's own shift is against the mean potential at the cores of the host's atoms beyond the dopant's neighbours. A share on an atom is that of the weight within all the atoms' spheres. Carriers count as free where over half of their orbital (or 35%, if that gives a whole number of them) lies on the host's few states nearest the edge, or nearly all on its nearest dozen, and the edge itself holds some. Two filled orbitals that share one such state evenly count as one. The plane waves reach 430 eV, with the PAW files Ga_d_GW, P_GW and Si_GW. The undoped host's Fermi surface for that many carriers comes from fine k-meshes of its primitive cell, in the same method, at 0 K, and gives the rigid bands' values. The unfolded band's shift and slope at 4 pairs of k-points then give the values with the dopant, and those with the same carriers in a uniform background in its place. Those points lie away from the array's Bragg planes, on HSE06's surface for the nearest of 0.5, 1, 2 or 3 carriers in the cell. An ordered array also slows an orbital just by mixing in the host's states that it folds nearby, as a random alloy wouldn't. So the slope is divided by that which the same mixture of up to 14 of the nearest would have in the rigid bands. The Fermi level and the edges keep the array's repulsion between those states, except among nearly level ones, whose mean is taken. The optical mass is ne²/ε₀ωp², with ωp unscreened, so a measured plasma edge lies lower by about √ε∞. It has no enhancement by phonons. None of these functionals has the carriers' dynamical screening, which narrows a real doped crystal's gap, and only the hybrid has part of their exchange.", "known_error": "The masses missed our check against measured plasma energies: for 10 pairs of host and dopant, HSE06's median error was 32%, and the meta-GGAs' 19 to 34%. In HSE06, Mo in In₂O₃ got no mass, and counts as a miss. P in Ge was within 1%, Sn in In₂O₃ about 10% too light, C in GaAs 45% too heavy, and Nb in SrTiO₃ 65% too light. Two labs' masses for Al in ZnO themselves differ by a factor of 1.8. The rise of the absorption edge, or of the Fermi level over the valence edge, missed our check: for 10 donors in oxides and GaN, HSE06's was always above the measured one, by a median of 0.24 eV, or 82%, and the meta-GGAs' by 0.23 to 0.29 eV. It had the right order in 39 of the 41 pairs of one lab's samples that differ by over 0.05 eV. The gap's narrowing by carriers missed our check: for Si in β-Ga₂O₃ and Zn in GaAs, HSE06 gave only about 12% of that inferred from measurements, and the meta-GGAs about 5%. In our tests on F in ZnO and Al in Si, a cutoff of 620 eV with finer grids moved the meta-GGAs' change of gap, Fermi level and mass by at most 1%. For Al in 54 atoms of Si, a finer k-mesh moved HSE06's by 3%, 1% and under 1%. The array's shape matters. For 147 dopants in two shapes of cell, scaled to one concentration, r²SCAN's change of gap differed by a median of 0.012 eV (28% of it), and for one in ten by over 0.04 eV, or more than its own size. Between two shapes of cell, for 120 donors and acceptors in r²SCAN, the dopant's effect on the Fermi level differed by a median of 0.006 eV (2% of its depth), and for one in ten by over 0.04 eV (9%). Its effect on the mass differed by under 4% of the mass for nine in ten.", "r²SCAN, a meta-GGA": {"k_mesh": "3×3×3, through Γ", "spin": "It was run without spin.", "outcome": "Each dopant gives 1 free hole to the host's valence band, or 3.9×10²⁰ cm⁻³.", "undoped_gap_eV": 1.851, "gap_change_eV": -0.093, "conduction_edge": {"shift_eV": 0.021, "weight_kept_percent": 99, "on_the_dopant_percent": 0.3}, "valence_edge": {"shift_eV": 0.114, "weight_kept_percent": 85, "on_the_dopant_percent": 4.9, "split_between": [{"shift_eV": -0.354, "weight_percent": 14}, {"shift_eV": 0.114, "weight_percent": 85}]}, "next_valleys": [{"band": "conduction", "at": "L", "from_the_edge_when_undoped_eV": 0.184, "change_eV": 0.003}, {"band": "conduction", "at": "Γ", "from_the_edge_when_undoped_eV": 0.486, "change_eV": 0.014}], "free_holes": {"with_the_dopant": {"fermi_level_below_the_valence_edge_eV": 0.128, "fermi_level_below_the_conduction_edge_eV": 1.887, "optical_mass_in_electron_masses": 0.47, "unscreened_plasma_energy_eV": 1.06}, "undoped_in_a_uniform_background": {"gap_change_eV": 0.012, "fermi_level_below_the_valence_edge_eV": 0.137, "optical_mass_in_electron_masses": 0.433, "unscreened_plasma_energy_eV": 1.11}, "undoped_with_rigid_bands": {"fermi_level_below_the_valence_edge_eV": 0.137, "optical_mass_in_electron_masses": 0.432, "unscreened_plasma_energy_eV": 1.11, "states_at_the_fermi_level_per_eV_cm3": 4.3e+21}, "rigid_bands'_change_with_spin_orbit_coupling": {"fermi_level's_depth_eV": 0.026, "optical_mass_percent": 8}}, "band_at_the_fermi_surface": {"slope_over_the_undoped_band's": 0.92, "at_each_pair_of_k_points": [0.93, 0.91, 0.92, 0.92], "with_only_the_seven_nearest_put_down_to_the_array": 0.92, "with_the_array's_own_slowing": 0.82, "weight_kept_percent": 78, "on_the_dopant_percent": 5.6, "mostly_in_its_shell": "p", "on_the_replaced_atom_when_undoped_percent": 1.1}}, "TASK, a meta-GGA made for band gaps": {"k_mesh": "3×3×3, through Γ", "spin": "It was run without spin.", "outcome": "Each dopant gives 1 free hole to the host's valence band, or 3.9×10²⁰ cm⁻³.", "undoped_gap_eV": 2.368, "gap_change_eV": -0.106, "conduction_edge": {"shift_eV": 0.021, "weight_kept_percent": 99, "on_the_dopant_percent": 0.3}, "valence_edge": {"shift_eV": 0.127, "weight_kept_percent": 85, "on_the_dopant_percent": 5.1, "split_between": [{"shift_eV": -0.378, "weight_percent": 14}, {"shift_eV": 0.127, "weight_percent": 85}]}, "next_valleys": [{"band": "conduction", "at": "L", "from_the_edge_when_undoped_eV": 0.232, "change_eV": 0.005}, {"band": "conduction", "at": "Γ", "from_the_edge_when_undoped_eV": 0.797, "change_eV": -0.011}], "free_holes": {"with_the_dopant": {"fermi_level_below_the_valence_edge_eV": 0.135, "fermi_level_below_the_conduction_edge_eV": 2.397, "optical_mass_in_electron_masses": 0.455, "unscreened_plasma_energy_eV": 1.08}, "undoped_in_a_uniform_background": {"gap_change_eV": 0.012, "fermi_level_below_the_valence_edge_eV": 0.145, "optical_mass_in_electron_masses": 0.416, "unscreened_plasma_energy_eV": 1.13}, "undoped_with_rigid_bands": {"fermi_level_below_the_valence_edge_eV": 0.145, "optical_mass_in_electron_masses": 0.415, "unscreened_plasma_energy_eV": 1.13, "states_at_the_fermi_level_per_eV_cm3": 4e+21}}, "band_at_the_fermi_surface": {"slope_over_the_undoped_band's": 0.91, "at_each_pair_of_k_points": [0.92, 0.91, 0.91, 0.91], "with_only_the_seven_nearest_put_down_to_the_array": 0.92, "with_the_array's_own_slowing": 0.81, "weight_kept_percent": 78, "on_the_dopant_percent": 5.9, "mostly_in_its_shell": "p", "on_the_replaced_atom_when_undoped_percent": 1.2}}, "LAK, a meta-GGA made for gaps and bonding": {"k_mesh": "3×3×3, through Γ", "spin": "It was run without spin.", "outcome": "Each dopant gives 1 free hole to the host's valence band, or 3.9×10²⁰ cm⁻³.", "undoped_gap_eV": 2.251, "gap_change_eV": -0.104, "conduction_edge": {"shift_eV": 0.022, "weight_kept_percent": 99, "on_the_dopant_percent": 0.3}, "valence_edge": {"shift_eV": 0.127, "weight_kept_percent": 82, "on_the_dopant_percent": 5.8, "split_between": [{"shift_eV": -0.322, "weight_percent": 17}, {"shift_eV": 0.127, "weight_percent": 82}]}, "next_valleys": [{"band": "conduction", "at": "L", "from_the_edge_when_undoped_eV": 0.229, "change_eV": 0.003}, {"band": "conduction", "at": "Γ", "from_the_edge_when_undoped_eV": 0.66, "change_eV": 0.002}], "free_holes": {"with_the_dopant": {"fermi_level_below_the_valence_edge_eV": 0.12, "fermi_level_below_the_conduction_edge_eV": 2.266, "optical_mass_in_electron_masses": 0.521, "unscreened_plasma_energy_eV": 1.01}, "undoped_in_a_uniform_background": {"gap_change_eV": 0.011, "fermi_level_below_the_valence_edge_eV": 0.131, "optical_mass_in_electron_masses": 0.465, "unscreened_plasma_energy_eV": 1.07}, "undoped_with_rigid_bands": {"fermi_level_below_the_valence_edge_eV": 0.132, "optical_mass_in_electron_masses": 0.464, "unscreened_plasma_energy_eV": 1.07, "states_at_the_fermi_level_per_eV_cm3": 4.5e+21}}, "band_at_the_fermi_surface": {"slope_over_the_undoped_band's": 0.89, "at_each_pair_of_k_points": [0.9, 0.88, 0.89, 0.89], "with_only_the_seven_nearest_put_down_to_the_array": 0.9, "with_the_array's_own_slowing": 0.77, "weight_kept_percent": 74, "on_the_dopant_percent": 6.8, "mostly_in_its_shell": "p", "on_the_replaced_atom_when_undoped_percent": 1.1}}, "no_result": {"HSE06": "It wasn't run in this cell."}, "agreement": "The methods agree on the number of free carriers. At the undoped lattice the gap narrows in r²SCAN, TASK and LAK. Against the rigid bands', the optical mass rises in r²SCAN, TASK and LAK."}, "run_times": ["PBEsol relaxation of a doped cell in VASP, 6 runs (64 atoms): 156 to 296 s each on 8 vCPUs (AMD EPYC, Intel Xeon).", "r²SCAN relaxation of a doped cell in VASP, 3 runs (64 to 128 atoms): 890 to 3,202 s each on 32 vCPUs (AMD EPYC, Intel Xeon).", "r²SCAN bands of the doped cell in VASP (128 atoms): 3,871 s on 32 vCPUs (AMD EPYC).", "r²SCAN bands of the undoped cell in VASP (128 atoms): 4,149 s on 32 vCPUs (AMD EPYC).", "r²SCAN bands of the undoped cell with carriers in a uniform background in VASP (128 atoms): 3,104 s on 32 vCPUs (AMD EPYC).", "TASK bands of the doped cell in VASP (128 atoms): 4,852 s on 32 vCPUs (AMD EPYC).", "TASK bands of the undoped cell in VASP (128 atoms): 7,103 s on 32 vCPUs (AMD EPYC).", "TASK bands of the undoped cell with carriers in a uniform background in VASP (128 atoms): 4,589 s on 32 vCPUs (AMD EPYC).", "LAK bands of the doped cell in VASP (128 atoms): 2,381 s on 32 vCPUs (AMD EPYC).", "LAK bands of the undoped cell in VASP (128 atoms): 3,531 s on 32 vCPUs (Intel Xeon).", "LAK bands of the undoped cell with carriers in a uniform background in VASP (128 atoms): 3,713 s on 32 vCPUs (AMD EPYC).", "r²SCAN stress of the doped cell in VASP (128 atoms): 4,448 s on 32 vCPUs (AMD EPYC).", "r²SCAN stress of the undoped cell in VASP (128 atoms): 3,200 s on 32 vCPUs (Intel Xeon)."]}